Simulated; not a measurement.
{"formula": "Ca4InGe", "space_group": "C2/c", "property": "plasma frequency and Fermi velocity", "method": {"name": "r²SCAN", "program": "The DFT code and BoltzTraP2 26.3.1", "known_error": "In our tests on 28 metals, its plasma frequencies missed the measured ones by 13% in the median and were mostly too high, most of all in the magnets Fe and FeSn, at 1.7 and 2.6 times the measured."}, "notes": ["The sums over the Fermi surface are at 300 K, without spin–orbit coupling. The plasma frequency is Drude's, unscreened. All electrons are taken to have one mean free path λ, which isn't calculated. Correlations that make electrons heavier are left out."], "caution": "Some of these results are doubtful; see the notes after them.", "values": {"plasma_frequency_eV": 2.44, "rms_fermi_velocity_1e5_m_per_s": 5.84, "resistivity_times_mean_free_path_1e-16_ohm_m2": 70.2, "lowest_plasma_frequency_eV": 0.54, "highest_plasma_frequency_eV": 4.12, "resistivity_times_mean_free_path_along_best_axis_1e-16_ohm_m2": 29.5, "resistivity_times_mean_free_path_along_worst_axis_1e-16_ohm_m2": 337}, "structure": {"cell": {"a": 9.15, "b": 13.899, "c": 6.262, "beta": 109.23}, "sites": [["Ca", "8f", 0.1138, 0.1708, 0.0539], ["Ca", "8f", 0.208, 0.4279, 0.3656], ["In", "4e", 0, 0.6339, 0.25], ["Ge", "4e", 0, 0.0021, 0.25]], "relaxed_in": "r²SCAN", "starting_structure": "a calculated one from the Alexandria database"}, "ground_state": {"method": "r²SCAN", "program": "dft", "energy_above_hull_meV_per_atom": 65, "magnetic_order": "none"}, "notes_on_the_results": {"notes": ["The plasma frequency is 4.12 eV along c, 0.82 along b and 0.54 normal to the bc plane, with a root mean square of 2.44. On their own k-mesh, these sums have 0.21 states per eV and atom at the Fermi level.", "The resistivity times λ is 29.5 × 10⁻¹⁶ Ω m² along c, 172 along b and 337 normal to the bc plane, with a harmonic mean of 70.2.", "These figures aren't quite converged: between the two densest k-meshes that were used, the lowest, the middle and the highest plasma frequency differ by 0.00, 0.01 and 0.20 eV, and their root mean square by 5%.", "A check of the slopes at some points suggests that the interpolation makes the plasma frequency about 4% too high.", "Its free electrons move almost only along one direction. Such a metal often opens a gap by a Peierls distortion, which needs a larger cell or less symmetry than the relaxation allows."]}, "run_times": {"this_property": ["r²SCAN single point with band energies, 15 runs (12 atoms, 135 k-points): from 16 s (bands at 63 k-points) to 1.8 min (bands at 2,404 k-points) on 16 vCPUs, summing to 13 min.", "BoltzTraP2, band interpolation and Boltzmann transport, 4 runs (12 atoms, 6 bands): from 4 s (63 irreducible k-points) to 9 s (1,297 irreducible k-points) on 4 vCPUs (AMD EPYC), summing to 23 s.", "BoltzTraP2, band interpolation and Boltzmann transport, 2 runs (12 atoms, 6 bands): 38 s (3,707 irreducible k-points) and 4.2 min (9,614 irreducible k-points) on 32 vCPUs (AMD EPYC).", "Together these used 6.2 vCPU-hours."]}}